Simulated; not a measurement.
{"formula": "Fr2TlVF6", "space_group": "R-3m", "property": "effective masses", "method": {"name": "r²SCAN+U without spin–orbit coupling or phonons, as the bare bands' conductivity masses, averaged over each edge's carriers at 300 K", "program": "The DFT code and BoltzTraP2 26.3.1"}, "notes": ["A carrier's mass is the harmonic mean over directions.", "The distance to the next band is the least at one k-point, among the states within 0.1 eV of the edge.", "A density-of-states mass is that of one band with both spins which would hold as many carriers.", "The moments are held in their order, which a real crystal may have lost at 300 K. Another order, even of nearly the same energy, can halve or double a heavy mass.", "Values are capped at 50 mₑ. A heavier mass is only rough, and the interpolation's noise can make it far too light.", "These masses can depend strongly on the U, and with the same U two codes differed by a quarter in one of our tests. Real carriers in such a crystal may hop as small polarons, which are left out.", "Coordinates of k are in the reciprocal axes of the conventional cell.", "The remaining notes are on the crystal's structure and ground state.", "Nearly all the compounds of Fr from which the hull is built are copies of like elements' compounds, so a missing competing phase is likelier than usual.", "In our tests on five chlorides and bromides, the gap in r²SCAN with a U was up to 1.5 eV too narrow. We have tested no fluoride, whose gap may be several eV too narrow.", "r²SCAN+U can choose the wrong magnetic order, or give one to a crystal that really has none.", "With a U, an order of the d orbitals can distort a crystal far more than it really does."], "caution": "Some of these results are doubtful; see the notes after them.", "structure": {"cell": {"a": 6.571, "c": 16.182}, "sites": [["Fr", "6c", 0, 0, 0.2492], ["Tl", "3a", 0, 0, 0], ["V", "3b", 0, 0, 0.5], ["F", "18h", 0.14, 0.86, 0.5698]], "relaxed_in": "r²SCAN+U (U = 1 eV on V)", "starting_structure": "a guess, made by putting other elements into another crystal's structure, with its cell estimated from like compounds, by learned potentials and a fit to DFT's volumes"}, "values": {"electron_mass_mₑ": "over 50", "electron_masses_by_direction_mₑ": {"in the ab plane": "over 50", "along c": "over 50"}, "electron_density_of_states_mass_mₑ": 16, "effective_density_of_conduction_states_at_300_K_per_cm3": 1.6e+21, "conduction_bottom_at": "zone-boundary point k = (0, 0, 1.5)", "distance_to_the_next_conduction_band_of_its_spin_eV": 1.48, "distance_to_the_conduction_bottom_of_the_other_spin_eV": 1.19, "hole_mass_mₑ": "over 50", "hole_masses_by_direction_mₑ": {"in the ab plane": "over 50", "along c": "over 50"}, "hole_density_of_states_mass_mₑ": 28, "effective_density_of_valence_states_at_300_K_per_cm3": 3.8e+21, "valence_top_at": "zone-boundary point k = (0, 0.5, 1)", "distance_to_the_next_valence_band_of_its_spin_eV": 0.0, "distance_to_the_valence_top_of_the_other_spin_eV": 2.12}, "ground_state": {"method": "r²SCAN+U", "program": "dft", "energy_above_hull_meV_per_atom": 0, "magnetic_order": "ferromagnetic", "kind_of_order_is_decided_in_this_method": false}, "notes_on_the_results": {"notes": ["Electrons, whose edge lies at the zone-boundary point k = (0, 0, 1.5): 150 mₑ in the ab plane and 190 along c, with a harmonic mean of 160. Their density-of-states mass, that of one band with both spins which would hold as many carriers as all their valleys do, is 15.7 mₑ. At the edge's own wavevector, the next band of its spin lies 1.69 eV higher. Among the states within 0.1 eV of the edge, that vertical distance falls to about 1.48 eV. The other spin's edge lies about 1.19 eV higher.", "Holes, whose edge lies at the zone-boundary point k = (0, 0.5, 1): 110 mₑ in the ab plane and 420 along c, with a harmonic mean of 140. Their density-of-states mass, that of one band with both spins which would hold as many carriers as all their valleys do, is 28.4 mₑ. At the edge's own wavevector, the next band of its spin lies 0.04 eV lower. Among the states within 0.1 eV of the edge, that vertical distance falls to zero. The other spin's edge lies about 2.12 eV lower.", "The gap of these bands, 1.87 eV, is well under HSE06's, 3.68, but HSE06 can overstate the gaps of such compounds, so either may be the nearer.", "The remaining notes are on the crystal's structure and ground state.", "The crystal's structure is within 0.1 Å of space group Fm-3m.", "The crystal's relaxation began in space group Fm-3m with 10 atoms in the primitive cell, and didn't keep that symmetry.", "The magnetic order is undecided, since the lowest states are too close to rank with confidence."], "on_the_method": {"known_error": "We have no test on magnets or on bands as narrow as its electrons' and holes', whose masses depend strongly on the functional and the U, and whose real carriers often hop as small polarons."}}, "run_times": {"this_property": ["r²SCAN+U single point with band energies, 4 runs (10 atoms, 6×6×6 k-mesh, spin-polarised): from 10 s (bands at 40 k-points) to 58 s (bands at 320 k-points) on 16 vCPUs, summing to 1.8 min.", "BoltzTraP2, band interpolation and Boltzmann transport (10 atoms, 3 bands, 40 irreducible k-points): 3 s on 4 vCPUs (AMD EPYC).", "Together these used 28 vCPU-minutes."]}}